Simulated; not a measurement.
{"formula": "ZrMo2O8", "space_group": "Pmn2_1", "property": "lattice thermal conductivity", "of": {"temperature_K": 600}, "method": {"name": "the phonons' Boltzmann equation with three-phonon, four-phonon and isotope scattering, and wave-like tunnelling between branches, on forces from r²SCAN", "program": "The DFT code, phono3py 4.13 and FourPhonon 1.3, with our own scripts for the force constants", "known_error": "In our tests near 300 K, some in PBEsol, crystals that were too anharmonic for this method or had imaginary modes came out at 0.3 to 4 times the measured value."}, "notes": ["The crystal is taken as perfectly ordered, and any mixing of its elements on one kind of site, as in a solid solution, would usually lower the conductivity, and greatly if their masses differ widely.", "Wavevectors q are in the reciprocal axes of the conventional cell.", "The remaining notes are on the crystal's structure and ground state.", "A real form can lie above another if it is made at high pressure or temperature. DFT can also misrank two forms, as r²SCAN puts rutile above anatase, and hcp Co above bcc.", "In a wide-gap oxide of Ti, V, Nb, Ta, Mo or W, the gap in r²SCAN is typically 0 to 15% below the measured edge of absorption, by our tests."], "caution": "Some of these results are doubtful; see the notes after them.", "structure": {"cell": {"a": 5.908, "b": 7.342, "c": 9.194}, "sites": [["Zr", "2a", 0, 0.2389, 0], ["Mo", "2a", 0, 0.078, 0.4012], ["Mo", "2a", 0, 0.5459, 0.676], ["O", "2a", 0, 0.1268, 0.2119], ["O", "2a", 0, 0.2756, 0.4991], ["O", "2a", 0, 0.3494, 0.7951], ["O", "2a", 0, 0.7238, 0.7929], ["O", "4b", 0.2433, 0.9453, 0.447], ["O", "4b", 0.2455, 0.4196, 0.0725]], "relaxed_in": "r²SCAN", "starting_structure": "a calculated one from the Materials Project"}, "values": {"conductivity_W_per_m_K": null}, "ground_state": {"method": "r²SCAN", "program": "dft", "energy_above_hull_meV_per_atom": 8, "magnetic_order": "none"}, "notes_on_the_results": {"notes": ["The conductivity isn't settled, since at 600 K the calculated widths of its phonons are on average 28.8% of their frequencies, counting none as over 100%, and we trust this perturbation theory only up to 8%. Without four-phonon scattering, whose calculated rates are unsure once they are so high, the mean width would be 9.8%. The fitted force constants give no imaginary phonon.", "The solution itself came to 0.91 W/(m K), as a mean over directions. That and the figures below may be far off, and count as no values. In our tests, crystals that were too anharmonic mostly came out at 0.4 to 0.9 times their measured conductivities, but CuI at 4 times. The force constants were fitted to the forces in 70 randomly displaced supercells, with Born charges found by perturbation theory with r²SCAN.", "By direction, the solution came to 0.97 W/(m K) along a, 0.84 along b and 0.92 along c.", "The heat capacity is 2.07 MJ/(m³ K). In displacements as large as classical thermal motion's, the cubic forces are 19% of the harmonic ones. The strongest bonds set that figure, which says little of a loosely held atom. Over all the modes, most of which carry little heat, the phonons' widths are on average 28.8% of their frequencies, and would be 9.8% without four-phonon scattering. Four-phonon collisions make 55% of the scattering of those that carry the heat.", "Half of the heat is carried by phonons below 135 cm⁻¹, and nine tenths below 747, in a spectrum that reaches 1017 and whose widest gap runs from 415 to 719. Half is carried by free paths of over 0.20 nm, in modes that hold 8.3% of the heat capacity. Half is carried by phonons that are faster than 1.6 km/s, and half by those that live longer than 0.14 ps. These medians follow whichever modes still carry the heat, so more scattering can raise them.", "By frequency, in steps of 100 cm⁻¹ from zero, the shares of the heat are 42, 20, 16, 10, 1, 0, 0, 2 and 5%, with 4% above 900. By branch, counted from the lowest at each wavevector, the first 6 carry 7, 13, 4, 6, 2 and 2%, and the other 60 together 65%.", "These are the 8 modes with the largest shares of the heat on this mesh of 315 wavevectors, each with its number of equivalent wavevectors, its frequency, speed and lifetime, and their joint share: branch 2 at q = (1/9, 0, 0), ×2, 17 cm⁻¹, 3.0 km/s, 4.4 ps, 4.6%; branch 2 at q = (1/9, 0, 1/5), ×4, 28 cm⁻¹, 2.5 km/s, 2.0 ps, 2.8%; branch 1 at q = (1/9, 0, 0), ×2, 13 cm⁻¹, 2.2 km/s, 2.8 ps, 1.6%; branch 2 at q = (0, 0, 1/5), ×2, 23 cm⁻¹, 3.0 km/s, 1.2 ps, 1.6%; branch 4 at q = (0, 1/7, 0), ×2, 27 cm⁻¹, 3.7 km/s, 0.57 ps, 1.0%; branch 1 at q = (1/9, 1/7, 0), ×4, 19 cm⁻¹, 2.2 km/s, 0.95 ps, 1.0%; branch 1 at q = (1/9, 1/7, 1/5), ×8, 26 cm⁻¹, 2.5 km/s, 0.35 ps, 0.9%; branch 4 at q = (0, 0, 1/5), ×2, 39 cm⁻¹, 4.1 km/s, 0.34 ps, 0.8%. The modes nearest Γ also stand for the longer waves that the mesh misses, so their shares, and those of the lowest frequencies, depend on the mesh. The four-phonon rates are sampled at random, so the lifetime and share of a mode that is scattered mostly that way can be far off.", "It would be 22% higher without four-phonon scattering, the same with one isotope of each element, and the same by relaxation times, which treat every collision as resisting the flow. Tunnelling between modes gives 90% of it, or 0.82 W/(m K), which is left out of the shares of the heat above. Tunnelling isn't calculated again for any figure in grains, with one isotope or without four-phonon scattering. In grains of 100 nm, whose walls scatter every phonon, it is 0.91 W/(m K), or 100% as much.", "At 600 K its phonons are strongly damped. Heat then also shifts their frequencies, which is left out, and can change the value by a third or more. The widths and the four-phonon share may be too high, and the conductivity too low, since the crystal has stiff bonds, with phonons up to 1017 cm⁻¹, and where such bonds swing, as in a molecular ion, this method can overstate four-phonon scattering.", "A separate calculation of its harmonic spectrum, by frozen waves, found no imaginary mode at its own wavevectors.", "The remaining notes are on the crystal's structure and ground state.", "The crystal lies 8 meV per atom above another structure of this formula, a measured one (COD 1540280) in space group C2/c."]}, "run_times": {"this_property": ["Drawing of randomly displaced supercells: 2 s on 4 vCPUs (AMD EPYC).", "r²SCAN single point, 66 runs: from 9 s (110 atoms, 2 k-points) to 32 s (110 atoms, 6 k-points) on 16 vCPUs (AMD EPYC), summing to 17 min.", "r²SCAN single point, 8 runs: from 17 s (66 atoms, 3 k-points) to 25 s (110 atoms, 1 k-point) on 4 vCPUs (AMD EPYC), summing to 2.9 min.", "r²SCAN DFPT permittivity and Born charges with their ground state (22 atoms, 24 k-points, further k-points of its own for the field's response): 10 s on 16 vCPUs (AMD EPYC).", "phono3py and FourPhonon, phonon Boltzmann transport with three-phonon scattering and randomly sampled four-phonon processes, after a fit of force constants to given forces (22 atoms, 315 three-phonon q-points): 7.8 min on 16 vCPUs (Intel Xeon).", "Together these used 6.8 vCPU-hours."]}}